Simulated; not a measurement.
{"solid": "Zr2Al", "about": "A crystal that was calculated as a possible film or rival in conductors' atomic layer deposition. It may be unstable, or no solid at these temperatures. It was relaxed from 2 structures of databases, of which the lowest goes on, with no shaking. No other forms were searched, so this needn't be the lowest or the usual one.", "method": "Plane-wave PAW DFT, with no Hubbard U or spin–orbit coupling. rev-vdW-DF2 made the structures, and the other functionals are single points on those. Each energy had a search for lower electronic states, and is extrapolated to no smearing. optB88-vdW is close kin to rev-vdW-DF2, so their agreement shows little, and RPBE has no dispersion, which leaves layered and molecular crystals strained or unbound. Every functional's thermal terms come from rev-vdW-DF2's harmonic phonons (by phonopy), at a fixed volume, with no electronic, magnetic or configurational entropy. Melting, sublimation and other changes of phase are ignored.", "lab_check": "Against 26 measured enthalpies of formation of silicides and aluminides, the mean absolute error was 0.032 eV an atom (5.9% of the mean size) in rev-vdW-DF2, 0.046 (8.6%) in r²SCAN+rVV10, 0.049 (9.1%) in optB88-vdW and 0.026 (4.8%) in RPBE. In rev-vdW-DF2, 226 differences between them of over 0.1 eV an atom (0.29 on average) were 15% off, and 100% had the right sign. So rev-vdW-DF2 met our pass mark (0.07 eV an atom and 15%, with differences under 50% off and 85% right in sign). Other solids weren't checked.", "formation_in_eV_an_atom": {"from": "solid Zr and solid Al", "static_energy": {"rev-vdW-DF2": -0.366, "r²SCAN+rVV10": -0.406, "optB88-vdW": -0.366, "RPBE": -0.357}, "agreement_on_that": "The methods agree on the sign, and range over 0.05 eV an atom, or 13% of their mean.", "enthalpy_at_298_K": {"rev-vdW-DF2": -0.365, "r²SCAN+rVV10": -0.404, "optB88-vdW": -0.364, "RPBE": -0.355}, "free_energy_at_200_°C": {"rev-vdW-DF2": -0.345, "r²SCAN+rVV10": -0.385, "optB88-vdW": -0.345, "RPBE": -0.335}, "free_energy_at_300_°C": {"rev-vdW-DF2": -0.341, "r²SCAN+rVV10": -0.38, "optB88-vdW": -0.341, "RPBE": -0.331}, "free_energy_at_400_°C": {"rev-vdW-DF2": -0.337, "r²SCAN+rVV10": -0.376, "optB88-vdW": -0.336, "RPBE": -0.327}}, "in_rev-vdW-DF2": {"space_group": "P6_3/mmc (194)", "volume_in_Å³_an_atom": 20.32, "shortest_distances_in_Å": {"Al–Zr": 2.822, "Zr–Zr": 2.947}, "structure": {"cell": {"a_Å": 4.888, "b_Å": 4.888, "c_Å": 5.894, "alpha": 90.0, "beta": 90.0, "gamma": 120.0}, "fractional_positions": "Zr 0.0000 0.0000 0.0000; Zr 0.0000 0.0000 0.5000; Zr 0.3333 0.6667 0.7500; Zr 0.6667 0.3333 0.2500; Al 0.3333 0.6667 0.2500; Al 0.6667 0.3333 0.7500"}, "other_forms": [{"space_group": "I4/mcm (140)", "higher_by_eV_an_atom": 0.047}], "phonons": {"atoms_in_the_supercell": 36, "highest_in_cm⁻¹_with_no_LO–TO_splitting": 301, "zero_point_energy_in_eV_an_atom": 0.034, "entropy_at_298_K_in_J/K_a_mole_of_formula_units": 94.7}}, "run_times": ["rev-vdW-DF2 relaxation of a crystal, 2 runs (6 atoms): 7 to 85 s each on 16 vCPUs (AMD EPYC, Intel Xeon).", "rev-vdW-DF2 single point, with a search for lower electronic states, 2 runs (6 atoms): 26 to 34 s each on 16 vCPUs (AMD EPYC, Intel Xeon).", "r²SCAN+rVV10 single point, with a search for lower electronic states (6 atoms): 102 s on 16 vCPUs (Intel Xeon).", "optB88-vdW single point, with a search for lower electronic states (6 atoms): 21 s on 16 vCPUs (Intel Xeon).", "RPBE single point, with a search for lower electronic states (6 atoms): 29 s on 16 vCPUs (Intel Xeon).", "rev-vdW-DF2 forces for phonopy's finite displacements, in the DFT code (36 atoms): 237 s on 16 vCPUs (Intel Xeon)."]}